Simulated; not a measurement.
{"formula": "Nb3Sb3O13", "space_group": "Cm", "property": "Pockels effect", "method": {"name": "r²SCAN perturbation theory for χ⁽²⁾, the Raman tensors, the Born charges and the vibrations at Γ, in a clamped cell at 0 K and at low optical frequency", "program": "The DFT code, with our own scripts for combining those by Veithen, Gonze and Ghosez's formula", "known_error": "In our tests of χ⁽²⁾, from which the electrons' part follows, on 17 crystals with gaps over 1.5 eV in r²SCAN, a main entry was typically 15% from the one measured with infrared light and at worst 3 times it, in NaNO₂, and small entries were far rougher."}, "notes": ["The electrons' response keeps r²SCAN's own gap, which is about 3.3 eV on its k-mesh, though a mesh can miss the band edges. The electrons' part of r doesn't rest on the vibrations, and is given for its own best directions.", "Here x lies along a, and z is normal to a and b.", "The values leave out spin–orbit coupling.", "The remaining notes are on the crystal's structure and ground state.", "In a wide-gap oxide of Ti, V, Nb, Ta, Mo or W, the gap in r²SCAN is typically 0 to 15% below the measured edge of absorption, by our tests."], "structure": {"cell": {"a": 13.012, "b": 7.399, "c": 7.472, "beta": 124.83}, "sites": [["Nb", "2a", 0, 0, 0], ["Nb", "4b", 0.2497, 0.2487, 0.5287], ["Sb", "2a", 1.0031, 0, 0.5086], ["Sb", "4b", 0.2533, 0.2625, 0.0884], ["O", "2a", 0.0632, 0, 0.8129], ["O", "2a", 0.3035, 0, 0.5558], ["O", "2a", 0.6778, 0, 0.9969], ["O", "2a", 0.7027, 0, 0.4576], ["O", "2a", 0.9487, 0, 0.1988], ["O", "4b", 0.1228, 0.1908, 0.565], ["O", "4b", 0.1414, 0.1891, 0.1838], ["O", "4b", 0.3707, 0.3137, 0.416], ["O", "4b", 0.3815, 0.3154, 0.8192]], "relaxed_in": "r²SCAN", "starting_structure": "a calculated one from the Materials Project"}, "values": {"largest_r_pm_per_V": null, "largest_n3r_pm_per_V": null, "largest_n3r_over_the_permittivity_along_the_field_pm_per_V": null, "largest_electrons_part_pm_per_V": 1.83, "refractive_indices_for_light_polarised": {"at θ = 60° from z and φ = 180° from x": 2.047, "at θ = 30° from z and φ = 0° from x": 2.094, "along b": 2.257}}, "ground_state": {"method": "r²SCAN", "program": "dft", "energy_above_hull_meV_per_atom": 30, "magnetic_order": "none"}, "notes_on_the_results": {"notes": ["No r is given. A vibration at Γ is imaginary, at 85i cm⁻¹, so in r²SCAN the crystal would distort, unless zero-point motion or heat holds it. The ions' response is given only at a minimum. That vibration's kinetic energy is 85% Nb. Moving the atoms along the vibration at 85i cm⁻¹ would lower the space group to P1."]}, "run_times": {"this_property": ["r²SCAN DFPT Raman tensors and χ⁽²⁾ with their ground state (19 atoms, 3×3×3 k-mesh, further k-points of its own for the field's response): 3.3 min on 16 vCPUs (Intel Xeon).", "r²SCAN DFPT Γ-point phonons, permittivity and Born charges with their ground state (19 atoms, 3×3×3 k-mesh, further k-points of its own for the field's response): 34 s on 16 vCPUs (AMD EPYC).", "Together these used 62 vCPU-minutes."]}}